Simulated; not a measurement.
{"formula": "SrCoNbO5", "space_group": "C2/c", "property": "magnetic ground state among collinear orders", "method": {"name": "r²SCAN+U (U = 2.3 eV on Co)", "program": "dft", "known_error": "On oxides and halides with a U in our tests, it told rightly whether a magnet has a net moment or is an antiferromagnet in 158 of 184, missed measured ordered moments by 0.3 μB on average, and gave an order to 10 of 11 that really have none. Its competing phases and elements may have used any of our builds. Put on one zero, their energies agreed within 0.13 meV per atom in nine of ten, but about one magnetic run in fifty ended in another state."}, "notes": ["The moments are spins alone, and a site's is that within a sphere whose radius is about 0.4 of its atom's shortest bond.", "A label such as O2 counts that element's sites, in the structure's order.", "In our tests on oxides, the gap in r²SCAN with a U missed measured ones by 0.5 eV on average, and was about as often too wide as too narrow."], "caution": "Some of these results are doubtful; see the notes after them.", "values": {"magnetic_order": "antiferromagnetic", "kind_of_order_is_decided_in_this_method": true, "net_moment_μB_per_formula_unit": 0.0, "site_moments_μB": {"Co": [2.84, -2.84], "O2": [0.15, -0.15], "O3": [0.17, -0.17]}, "list_of_orders": [{"order": "the ground state's order (spins opposed in none of the Co–Co pairs at 4.18 Å and all at 5.04 Å)", "energy_meV_per_magnetic_atom": -20}, {"order": "spins opposed in half of the Co–Co pairs at 4.18 Å and none at 5.04 Å", "energy_meV_per_magnetic_atom": -16.3}, {"order": "spins opposed in half of the Co–Co pairs at 4.18 Å and half at 5.04 Å", "energy_meV_per_magnetic_atom": -14.4}, {"order": "spins opposed in all of the Co–Co pairs at 4.18 Å and all at 5.04 Å", "energy_meV_per_magnetic_atom": -13.0}, {"order": "parallel spins", "energy_meV_per_magnetic_atom": 0}]}, "structure": {"cell": {"a": 6.716, "b": 9.373, "c": 7.457, "beta": 112.06}, "sites": [["Sr", "4e", 0, 0.3293, 0.25], ["Co", "4e", 0, 0.6809, 0.25], ["Nb", "4a", 0, 0, 0], ["O", "4e", 0, 0.0634, 0.25], ["O", "8f", 0.0901, 0.1979, 0.5976], ["O", "8f", 0.1915, 0.4457, 0.9189]], "relaxed_in": "r²SCAN+U (U = 2.3 eV on Co)", "starting_structure": "a calculated one from the Alexandria database"}, "ground_state": {"method": "r²SCAN+U", "program": "dft", "energy_above_hull_meV_per_atom": 82}, "notes_on_the_results": {"notes": ["By their coarse meshes of k-points, the list's energies can be several meV off.", "Spins are parallel out to 4.18 Å, and opposed in all of the Co–Co pairs at 5.04 Å and in all at 5.77 Å. The spins form alternating (1 0 −1) layers, 2.9 Å apart.", "This is the lowest state found from 11 collinear starts. The list's distances and energies, per Co, are from rougher runs with fewer k-points, on the structure relaxed from parallel spins. With the full k-points, and relaxed only where that promised a gain, this state lies 20 meV per Co below parallel spins. Relaxing this order promised next to no gain, so its structure is the one to which the parallel start relaxed. The list leaves out further states, from −10.8 up.", "The electrons with a U may settle in several states, and this is the lowest that a search found in this cell."]}}